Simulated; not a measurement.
{"material": "amorphous SiO₂/largely crystalline HfO₂ with an oxide layer of 75% Sm and 25% P", "family": "dipole layers between amorphous silica and largely crystalline hafnia", "design": {"dopant": "Sm", "codopant": "P", "share": 25}, "added_cations_1e14_per_cm2": {"P": 1.81, "Sm": 5.44}, "method": "Learned potentials made this structure. NEP89 quenched the two films, and PET-MAD relaxed them, and then, with every mass set to 25 u, melted the middle of the stack at 5000 K, held it at 3200 K for 4.5 ps, cooled it to 1400 K in 9 ps and then to 100 K, and relaxed it. r²SCAN in our DFT code at 500 eV (PAW, Γ point, dipole correction) then relaxed it for up to 12 steps, towards 0.12 eV/Å. Atoms tagged 0 stayed where the potentials put them, and those tagged 2 moved as one body. The undoped stacks' and crystalline oxides' values were calculated beforehand in our DFT code, with the same PAW files. A threshold shift is the vacuum step of a blank, which is the same stack with a layer of HfO₂, less this stack's. The learned potential is poor for open 4f shells, so it melted Y in place of Sm, and only the DFT relaxation tells the two apart. There Sm is trivalent, with its 4f electrons held in the core, so their levels are left out of the gap. In trials with P alone, no chain of bonds joined the silica to the hafnia in 3 of 16 cells. The shift of such a cell is that of two separate faces with the oxide between them, and not of a bonded gate stack.", "check_against_measurements": "This method missed its check: for six elements, differences between mean shifts were 0.32 V off, where 0.25 was allowed and predicting no change gives 0.44. That supports a large change's direction, and not its size. The other quantities are unchecked. No measured shift was compared for P. No measured shift was compared for Sm.", "limits": "There is no silicon channel, gate metal or fixed charge, and the layer was put at the interface by hand. The potentials have no explicit long-range electrostatics. PET-MAD's energies favour large dipoles more than r²SCAN's do, so it probably exaggerates differences between layers. The slab's free faces can set its gap. The melt's height is fixed by an assumed volume for each oxide, which the added thickness mostly repeats.", "note": "This is one small glass. Its step scatters from glass to glass by 0.6 to 1.2 V, depending on the layer, so only the mean of many is a prediction. A state's shares are as our DFT code divides it among the atoms, and another division would give other shares.", "caution": "Some of these results are doubtful; see the notes after them.", "zero_of_the_shifts": "The blank only adds HfO₂ to HfO₂, which should shift nothing, yet its vacuum step lies 0.26 ± 0.05 V from that of the stack with no layer, for an unknown cause. So the zero of these shifts is unsure by about that much, and those from the blank were mostly more negative than the measured ones.", "threshold_shift_of_all_cells_V": {"mean": -0.531, "standard_error": 0.08, "cells": 126, "mean_from_the_stack_with_no_layer": -0.278}, "r2SCAN": {"vacuum_step_hafnia_less_silica_eV": -1.021, "slab_gap_eV": 4.197, "highest_filled_state_shares": {"O": 0.93, "Si": 0.0, "Hf": 0.04, "P": 0.0, "Sm": 0.02}, "lowest_empty_state_shares": {"O": 0.4, "Si": 0.0, "Hf": 0.59, "P": 0.0, "Sm": 0.01}, "threshold_shift_V": -0.149, "largest_force_left_eV_per_angstrom": 0.084, "dopants": {"P": {"effective_coordination_number": 3.92, "oxygen_bond_angstrom": 1.541, "share_of_its_oxygens_on_Si": 0.25, "share_of_its_oxygens_on_Hf": 0.0}, "Sm": {"effective_coordination_number": 4.85, "oxygen_bond_angstrom": 2.295, "share_of_its_oxygens_on_Si": 0.3, "share_of_its_oxygens_on_Hf": 0.43}}, "Si_O_Si_bridges": 43, "oxygens_on_one_Si": 10, "O_O_bonds": 0}, "structure_from_the_learned_potentials": {"cell_angstrom": [10.5, 10.5, 29.0], "elements": "O O O O O Si Si O O O O O O O Si O O Si O O O Si Si Si Si O O Si O O O Si O Si O O O O O O O Si O O O Si O Si O O Si Si O O Si O Si O O Si Si O O O Si O Si O O Si O Si Hf Hf Hf Hf Hf O O O O Hf O O Hf O Hf Hf Hf O O O O Hf O Hf O O O O O O O O O O O O O O O Hf Hf O Hf O Hf O O O Hf O Hf O O O O Hf O Hf O Hf Hf Hf O O O O O O O O O Hf P O O Sm Sm Sm Sm O O Sm O O O O O Sm O O O O O P", "tags": "1110111100111110000111101000101100000110110110000100000100101100011000012121212121222121221112221112222122112112122122121111221111112122122122111111111111111111111111", "positions_angstrom": [[2.956, 7.906, 13.037], [2.518, 7.637, 10.317], [2.12, 4.466, 9.855], [6.349, 4.383, 5.593], [7.009, 8.892, 9.205], [3.395, 7.213, 11.608], [2.174, 4.456, 11.477], [4.966, 7.412, 11.277], [3.03, 7.819, 5.945], [0.044, 4.913, 8.323], [10.247, 0.446, 9.546], [3.362, 3.035, 16.425], [7.674, 9.713, 11.702], [5.949, 4.986, 11.248], [1.912, 0.536, 11.654], [4.617, 9.996, 6.114], [5.6, 1.878, 5.599], [1.66, 4.864, 8.38], [2.139, 3.711, 7.347], [3.092, 5.699, 11.861], [7.58, 7.171, 11.14], [6.607, 3.519, 11.368], [2.454, 8.885, 9.29], [7.954, 4.515, 5.857], [6.179, 6.486, 10.688], [3.749, 8.804, 8.294], [10.024, 2.492, 7.279], [2.183, 3.877, 5.726], [6.64, 2.926, 9.817], [4.959, 3.397, 7.673], [9.182, 1.607, 11.752], [9.02, 4.777, 16.385], [3.728, 3.622, 5.297], [8.817, 10.15, 5.993], [9.662, 0.844, 5.262], [1.021, 2.878, 5.131], [1.15, 9.013, 8.292], [5.64, 2.336, 12.11], [6.236, 6.437, 9.062], [2.187, 6.271, 7.785], [0.775, 4.451, 12.241], [4.111, 2.138, 11.54], [5.723, 0.973, 8.072], [9.468, 8.564, 9.867], [2.219, 10.067, 10.396], [6.803, 7.678, 8.144], [1.872, 5.429, 5.318], [10.202, 9.527, 8.776], [5.679, 7.827, 6.975], [3.426, 0.827, 12.186], [5.149, 3.364, 6.045], [10.038, 2.383, 5.651], [9.385, 9.998, 7.495], [8.171, 4.303, 7.473], [5.798, 0.552, 6.49], [4.208, 2.085, 9.919], [9.48, 3.697, 8.221], [8.848, 3.365, 5.111], [1.136, 1.854, 11.068], [4.233, 8.568, 6.78], [7.964, 8.66, 10.546], [9.496, 3.036, 9.693], [7.244, 10.468, 6.11], [8.555, 5.945, 5.341], [9.135, 7.288, 6.06], [3.179, 3.318, 12.044], [5.414, 2.367, 8.858], [8.223, 7.359, 7.419], [0.26, 7.228, 6.238], [1.817, 6.752, 6.273], [8.934, 8.699, 5.258], [10.086, 1.724, 10.464], [1.127, 1.369, 23.453], [5.479, 4.874, 19.817], [3.721, 3.119, 22.368], [0.237, 8.439, 19.782], [8.969, 6.619, 22.345], [4.025, 3.192, 20.253], [2.605, 4.868, 22.072], [4.155, 10.269, 16.661], [7.85, 4.87, 22.06], [2.872, 3.16, 18.487], [5.092, 3.123, 23.841], [7.534, 10.113, 23.878], [6.386, 1.368, 23.464], [9.307, 10.106, 20.17], [3.722, 6.621, 22.365], [7.997, 3.032, 18.424], [8.967, 10.119, 22.344], [2.278, 3.117, 23.889], [8.652, 6.377, 16.517], [1.484, 8.433, 17.979], [6.493, 6.713, 20.057], [6.386, 4.869, 23.461], [10.336, 3.119, 23.82], [1.131, 4.866, 23.455], [0.717, 10.407, 15.478], [6.684, 8.306, 18.042], [1.309, 3.192, 19.884], [5.131, 1.375, 21.882], [5.132, 8.369, 21.881], [7.535, 6.619, 23.876], [2.277, 6.619, 23.881], [4.014, 10.112, 20.13], [7.851, 8.368, 22.057], [10.378, 1.372, 21.863], [6.564, 3.041, 19.937], [9.257, 3.183, 20.162], [10.379, 8.373, 21.865], [9.571, 4.513, 17.967], [6.577, 10.107, 19.833], [6.388, 8.366, 23.46], [7.92, 6.723, 18.54], [7.534, 3.12, 23.878], [1.13, 8.37, 23.452], [3.957, 6.631, 20.266], [3.72, 10.122, 22.364], [5.09, 10.122, 23.836], [8.252, 9.612, 16.39], [2.276, 10.12, 23.885], [2.893, 10.153, 18.342], [9.229, 6.488, 20.115], [5.495, 1.34, 19.829], [9.359, 8.369, 18.317], [10.337, 6.62, 23.819], [5.091, 6.621, 23.841], [1.278, 6.582, 19.88], [5.373, 8.386, 19.756], [4.009, 8.223, 18.271], [2.814, 6.589, 18.567], [4.127, 4.971, 18.34], [0.148, 4.82, 19.696], [8.968, 3.12, 22.345], [0.237, 1.343, 19.71], [2.603, 1.371, 22.07], [10.379, 4.867, 21.867], [9.31, 1.35, 18.265], [2.606, 8.373, 22.071], [5.129, 4.874, 21.882], [1.354, 10.1, 19.937], [10.335, 10.125, 23.818], [7.85, 1.368, 22.066], [1.685, 1.364, 18.191], [8.079, 10.156, 18.315], [0.466, 0.811, 14.305], [7.77, 3.572, 12.449], [1.572, 7.75, 15.145], [5.787, 9.052, 15.937], [10.301, 8.549, 16.283], [7.494, 0.809, 13.035], [5.089, 1.669, 16.295], [10.115, 4.52, 15.215], [6.744, 1.371, 17.924], [1.838, 4.162, 15.483], [1.674, 4.905, 17.802], [1.021, 0.067, 12.981], [6.127, 0.39, 14.76], [1.131, 2.209, 14.345], [9.456, 1.117, 14.179], [9.773, 3.353, 13.213], [7.92, 3.581, 16.364], [2.885, 5.763, 14.544], [4.182, 1.536, 18.378], [7.01, 4.926, 18.412], [4.183, 7.773, 15.184], [2.889, 7.298, 14.524]]}, "structure_after_r2SCAN": {"cell_angstrom": [10.5, 10.5, 29.0], "elements": "O O O O O Si Si O O O O O O O Si O O Si O O O Si Si Si Si O O Si O O O Si O Si O O O O O O O Si O O O Si O Si O O Si Si O O Si O Si O O Si Si O O O Si O Si O O Si O Si Hf Hf Hf Hf Hf O O O O Hf O O Hf O Hf Hf Hf O O O O Hf O Hf O O O O O O O O O O O O O O O Hf Hf O Hf O Hf O O O Hf O Hf O O O O Hf O Hf O Hf Hf Hf O O O O O O O O O Hf P O O Sm Sm Sm Sm O O Sm O O O O O Sm O O O O O P", "tags": "1110111100111110000111101000101100000110110110000100000100101100011000012121212121222121221112221112222122112112122122121111221111112122122122111111111111111111111111", "positions_angstrom": [[3.104, 7.892, 12.937], [2.507, 7.654, 10.292], [2.094, 4.427, 9.847], [6.349, 4.383, 5.593], [7.026, 8.873, 9.212], [3.501, 7.235, 11.486], [2.294, 4.488, 11.452], [5.062, 7.485, 11.152], [3.03, 7.819, 5.945], [0.044, 4.913, 8.323], [10.24, 0.416, 9.594], [3.728, 3.241, 16.264], [7.867, 9.693, 11.621], [6.019, 4.998, 11.239], [2.031, 0.586, 11.54], [4.617, 9.996, 6.114], [5.6, 1.878, 5.599], [1.66, 4.864, 8.38], [2.139, 3.711, 7.347], [3.314, 5.692, 11.628], [7.656, 7.125, 11.107], [6.663, 3.528, 11.326], [2.457, 8.89, 9.26], [7.954, 4.515, 5.857], [6.239, 6.478, 10.646], [3.749, 8.804, 8.294], [10.024, 2.492, 7.279], [2.183, 3.877, 5.726], [6.685, 2.925, 9.779], [4.959, 3.397, 7.673], [9.521, 1.708, 11.818], [9.455, 5.057, 16.256], [3.728, 3.622, 5.297], [8.817, 10.15, 5.993], [9.662, 0.844, 5.262], [1.021, 2.878, 5.131], [1.15, 9.013, 8.292], [5.699, 2.373, 12.086], [6.283, 6.4, 9.025], [2.187, 6.271, 7.785], [0.994, 4.584, 12.366], [4.179, 2.177, 11.532], [5.723, 0.973, 8.072], [9.52, 8.478, 9.801], [2.33, 10.1, 10.314], [6.803, 7.678, 8.144], [1.872, 5.429, 5.318], [10.202, 9.527, 8.776], [5.679, 7.827, 6.975], [3.53, 0.837, 12.124], [5.149, 3.364, 6.045], [10.038, 2.383, 5.651], [9.385, 9.998, 7.495], [8.171, 4.303, 7.473], [5.798, 0.552, 6.49], [4.239, 2.156, 9.914], [9.48, 3.697, 8.221], [8.848, 3.365, 5.111], [1.346, 1.906, 10.853], [4.233, 8.568, 6.78], [8.043, 8.603, 10.499], [9.522, 3.025, 9.682], [7.244, 10.468, 6.11], [8.555, 5.945, 5.341], [9.135, 7.288, 6.06], [3.26, 3.345, 12.09], [5.437, 2.377, 8.845], [8.223, 7.359, 7.419], [0.26, 7.228, 6.238], [1.817, 6.752, 6.273], [8.934, 8.699, 5.258], [10.248, 1.769, 10.43], [1.695, 1.574, 23.265], [5.978, 5.062, 19.616], [4.289, 3.324, 22.18], [0.809, 8.649, 19.618], [9.538, 6.824, 22.156], [4.559, 3.419, 20.064], [3.173, 5.072, 21.884], [4.523, 10.51, 16.491], [8.418, 5.075, 21.872], [3.351, 3.38, 18.315], [5.66, 3.328, 23.653], [8.102, 10.318, 23.69], [6.954, 1.572, 23.276], [9.857, 10.312, 19.975], [4.29, 6.826, 22.177], [8.518, 3.226, 18.27], [9.536, 10.324, 22.156], [2.846, 3.321, 23.701], [9.006, 6.629, 16.328], [2.071, 8.63, 17.845], [7.034, 6.882, 19.913], [6.955, 5.074, 23.273], [10.904, 3.323, 23.632], [1.699, 5.071, 23.266], [1.136, 10.42, 15.283], [7.278, 8.494, 17.961], [1.83, 3.382, 19.732], [5.699, 1.58, 21.694], [5.7, 8.574, 21.693], [8.103, 6.824, 23.687], [2.845, 6.824, 23.693], [4.561, 10.29, 19.928], [8.419, 8.573, 21.869], [10.946, 1.577, 21.675], [7.101, 3.239, 19.761], [9.796, 3.39, 19.957], [10.947, 8.578, 21.677], [10.003, 4.854, 17.827], [7.118, 10.313, 19.666], [6.956, 8.571, 23.271], [8.454, 6.877, 18.443], [8.103, 3.325, 23.689], [1.698, 8.575, 23.264], [4.5, 6.857, 20.056], [4.288, 10.327, 22.176], [5.659, 10.327, 23.648], [8.767, 9.763, 16.256], [2.844, 10.324, 23.697], [3.38, 10.371, 18.176], [9.787, 6.674, 19.975], [6.028, 1.535, 19.639], [9.91, 8.513, 18.181], [10.905, 6.825, 23.631], [5.659, 6.825, 23.653], [1.84, 6.81, 19.739], [5.922, 8.576, 19.58], [4.648, 8.389, 17.995], [3.337, 6.813, 18.374], [4.635, 5.174, 18.122], [0.716, 5.049, 19.512], [9.536, 3.325, 22.157], [0.755, 1.556, 19.529], [3.171, 1.576, 21.882], [10.947, 5.072, 21.679], [9.833, 1.567, 18.075], [3.174, 8.578, 21.883], [5.697, 5.078, 21.694], [1.89, 10.323, 19.792], [10.903, 10.33, 23.63], [8.418, 1.573, 21.878], [2.187, 1.56, 18.018], [8.625, 10.345, 18.148], [0.71, 0.882, 14.206], [7.85, 3.508, 12.374], [2.131, 7.288, 15.194], [6.166, 9.126, 15.943], [10.699, 8.511, 16.078], [7.705, 0.883, 12.913], [5.575, 1.937, 16.11], [10.573, 4.884, 15.115], [7.273, 1.562, 17.769], [2.301, 4.396, 15.131], [2.131, 5.129, 17.75], [1.114, 0.137, 12.826], [6.505, 0.479, 14.699], [1.37, 2.275, 14.213], [9.699, 1.166, 14.229], [9.875, 3.49, 13.349], [8.454, 3.78, 16.144], [3.784, 5.748, 14.205], [4.688, 1.766, 18.217], [7.477, 5.11, 18.205], [4.615, 7.959, 14.907], [3.419, 7.224, 14.358]]}, "notes_on_the_results": {"known_limit": "Where our DFT code holds a lanthanide's 4f shell in the core, it uses pslibrary's PAW files with an added f projector. That projector was set by agreement with VASP, so a repeat in VASP isn't wholly independent. "}, "run_times": ["melt and quench of 2 cells with the learned potential PET-MAD, 64 runs (166 atoms): 2,978 to 6,451 s each on 4 vCPUs (AMD EPYC, Intel Xeon).", "r²SCAN relaxation in our DFT code, 128 runs (166 atoms): 169 to 1,270 s each on 16 vCPUs (AMD EPYC, Intel Xeon).", "HSE06 single point in our DFT code, 3 runs (166 atoms): 434 to 578 s each on 16 vCPUs (AMD EPYC)."]}